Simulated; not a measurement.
{"formula": "Pb(PF6)F", "space_group": "P-1", "property": "band gap", "method": {"name": "HSE06, without phonons or spin–orbit coupling, but for the values that name the coupling", "program": "dft", "known_error": "In our tests on ten halides of Tl or Pb, HSE06 without spin–orbit coupling missed the measured gap by 0.3 eV on average, either way."}, "notes": ["The change that spin–orbit coupling makes to the gap is from HSE06 made self-consistent with it.", "In our tests on five halides of Tl or Pb, HSE06's gap with the coupling was 0.4 to 1.0 eV narrower than the measured one.", "Coordinates of k are in the reciprocal axes of the conventional cell."], "structure": {"cell": {"a": 4.55, "b": 7.054, "c": 7.226, "alpha": 106.16, "beta": 101.89, "gamma": 90.42}, "sites": [["Pb", "2i", 0.1759, 0.3414, 0.2883], ["P", "2i", 0.3528, 0.1889, 0.7877], ["F", "2i", 0.0894, 0.0689, 0.8365], ["F", "2i", 0.1409, 0.1843, 0.5762], ["F", "2i", 0.2151, 0.3955, 0.8883], ["F", "2i", 0.2806, 0.5828, 0.5868], ["F", "2i", 0.3844, 0.6891, 0.2596], ["F", "2i", 0.4375, 0.7994, 0.9989], ["F", "2i", 0.4844, 0.9843, 0.689]], "relaxed_in": "r²SCAN+rVV10", "starting_structure": "a guess, made by putting other elements into another crystal's structure, and relaxing or resizing it with learned potentials"}, "values": {"band_gap_eV": 7.21, "gap_type": "direct", "valence_top_at": "zone-boundary point k = (0, 0.5, −0.5)", "conduction_bottom_at": "zone-boundary point k = (0, 0.5, −0.5)", "least_direct_gap_eV": 7.21, "band_gap_with_spin_orbit_eV": 6.62, "gap_type_with_spin_orbit": "indirect", "least_direct_gap_with_spin_orbit_eV": 6.71}, "ground_state": {"method": "r²SCAN+rVV10", "program": "dft", "energy_above_hull_meV_per_atom": 0, "band_gap_eV": 6.23, "band_gap_with_spin_orbit_eV": 5.65, "magnetic_order": "none"}, "notes_on_the_results": {"notes": ["The valence bands are as high at Γ, to within 0.01 eV."]}, "run_times": {"this_property": ["HSE06 single point with band energies, 2 runs (18 atoms): 9 s (20 k-points, bands at 2 k-points) and 22 s (36 k-points, bands at 8 k-points) on 16 vCPUs (Intel Xeon).", "HSE06+SOC single point with band energies (18 atoms, 20 k-points, bands at 2 k-points): 62 s on 16 vCPUs (Intel Xeon).", "Together these used 25 vCPU-minutes."]}}